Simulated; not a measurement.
{"formula": "Ca3LaSb3", "space_group": "P2_13", "property": "Bader charges", "method": {"name": "r²SCAN+rVV10, with Bader's analysis of the density", "program": "our DFT code", "known_error": "In our tests on over 100 crystals, our DFT code's and VASP's mean charges of an element differed by 0.01 e in the median, and by about 0.3 e at most, in perchlorates, where our DFT code's match a calculation with all the electrons."}, "notes": ["A Bader charge is not an oxidation state: in a salt it's usually smaller, and in an alloy it also counts how the atoms share the space.", "Our own script averages the atoms' charges, and gives any maximum of the density on a bond between two like atoms of a non-metal or metalloid to those atoms.", "The values leave out spin–orbit coupling.", "The remaining notes are on the crystal's structure and ground state.", "Without spin–orbit coupling, a narrow gap in r²SCAN+rVV10 of a compound of Sb, Te, Hg or Tl can be too wide as well as too narrow.", "With spin–orbit coupling a gap in r²SCAN+rVV10 is usually too narrow, so it needn't be nearer the real one than the gap without."], "caution": "The crystal's structure or ground state is in some doubt; see the notes after the results.", "values": {"mean_charges_e": {"Ca": 1.39, "La": 1.51, "Sb": -1.9}, "mean_basin_volumes_Å3": {"Ca": 15.5, "La": 24.7, "Sb": 48.5}}, "structure": {"cell": {"a": 9.532}, "sites": [["Ca", "4a", 0.0711, 0.0711, 0.0711], ["Ca", "4a", 0.5744, 0.5744, 0.5744], ["Ca", "4a", 0.8204, 0.8204, 0.8204], ["La", "4a", 0.3194, 0.3194, 0.3194], ["Sb", "12b", 0.0019, 0.7498, 0.1233]], "relaxed_in": "r²SCAN+rVV10", "starting_structure": "a calculated one from the Alexandria database"}, "ground_state": {"method": "r²SCAN+rVV10", "program": "our DFT code", "energy_above_hull_meV_per_atom": 0, "magnetic_order": "none"}, "notes_on_the_results": {"notes": ["The remaining notes are on the crystal's structure and ground state.", "An estimate puts this formula's other structure higher. It rests on a stored DFT result in our DFT code's r²SCAN+rVV10.", "The ground state's band edges weren't searched for again with spin–orbit coupling, so its gap with that may be too wide."]}, "run_times": {"this_property": ["Our DFT code, r²SCAN+rVV10 single point with Bader charges (28 atoms, 54 k-points): 29 s on 16 vCPUs (AMD EPYC)."]}}